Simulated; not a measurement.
{"property": "segregation of a dopant, solute or vacancy to a planar fault", "host": "Ru", "host_structure": "hcp", "fault": "I2 stacking fault on (0 0 0 1)", "guest": "In on a site of Ru", "series": ["Guests on sites of Ru at the I2 stacking fault on (0 0 0 1) in hcp Ru"], "definition": "A segregation energy is that of the cell with the guest at a site, less that with it at the reference, 11.8 Å from the fault's middle. A negative one means that the fault binds the guest.", "method": "r²SCAN, with plane waves and PAW, in a fixed periodic cell of 144 sites, in which the faults lie 26 Å apart and the guest 9.4 Å from its images. The learned potential PET-MAD, which knows no charge, relaxed 15 starts, with the guest or its neighbours pushed off each site. r²SCAN relaxed every atom, from each ideal site, keeping each start's symmetry. The plane waves faded out smoothly about a cutoff of 450 eV, with Gaussian smearing of 0.2 eV, and energies are taken to zero width. It was relaxed on 4×4×1 k-points, and its energy is on 7×7×2. The DFT code's search for lower electronic states ran on each final structure, on the coarser mesh, and included magnetic ones. PBEsol and RPBE repeated the main sites as single points on r²SCAN's structures, at 360 and 360 eV. The structures were scaled by 0.996 for PBEsol and 1.011 for RPBE, which brings the pure host to that functional's own volume. There is no spin–orbit coupling, and no vibration or temperature. Neighbours are listed out to 3.22 Å, or to 1.22 times the nearest one's distance if that is more.", "known_errors": "No segregation energy has been checked directly. The changes that they imply in an intrinsic fault's energy missed their check against four measured alloys of Cu and Ag, with 5 to 10% of solute: all fell, as measured, but the median error was 75% (8 mJ/m²), and the three of Cu fell too far. Wider or longer cells, or denser k-meshes, moved the energies of ten substitutional solutes in nonmagnetic elemental metals by 0.005 eV (5%) on average, and at most by 0.02. Larger cells weren't tried in compounds. A search with three times the starts and no symmetry changed one of 13 cases drawn at random, none of them an interstitial, by over 0.01 eV. That was Ni in TiN, by 0.06, which can leave its site in several directions. A metal's expansion is an estimate, corrected by the finer mesh's stress and a guessed stiffness, and can differ by 0.05 Å from its relaxed structure's.", "doubts": ["Some of these results are doubtful; see the notes after them."], "segregation_energy_on_the_site_nearest_the_fault's_middle_eV": {"r2SCAN": -0.831, "PBEsol": -0.79, "RPBE": -0.773}, "agreement": "The methods agree on the sign. They span 0.058, or 7% of their mean size.", "sites": [{"height_ang": -1.11, "segregation_energy_eV": {"r2SCAN": -0.831, "PBEsol": -0.79, "RPBE": -0.773}, "r2SCAN": {"without_the_guest": {"stacking": "cubic", "neighbours_ang": "3 Ru at 2.643, 6 Ru at 2.704, 3 Ru at 2.720", "bader_charge_e": -0.01}, "neighbours_ang": "2 Ru at 2.759, 4 Ru at 2.766, 4 Ru at 2.804, 2 Ru at 2.808", "move_off_the_site_ang": 0.08, "bader_charge_e": 0.55, "segregation_on_the_coarser_mesh_eV": -0.808}}, {"height_ang": -3.25, "segregation_energy_eV": {"r2SCAN": -0.198, "PBEsol": -0.184, "RPBE": -0.182}, "r2SCAN": {"without_the_guest": {"stacking": "hexagonal", "neighbours_ang": "3 Ru at 2.627, 3 Ru at 2.643, 6 Ru at 2.704", "bader_charge_e": 0.01}, "neighbours_ang": "1 Ru at 2.735, 2 Ru at 2.740, 7 Ru at 2.753, 2 Ru at 2.756", "move_off_the_site_ang": 0.06, "bader_charge_e": 0.58, "segregation_on_the_coarser_mesh_eV": -0.203}}, {"height_ang": -5.36, "segregation_energy_eV": {"r2SCAN": 0.1}, "r2SCAN": {"without_the_guest": {"stacking": "hexagonal", "neighbours_ang": "3 Ru at 2.627, 3 Ru at 2.648, 6 Ru at 2.704", "bader_charge_e": 0.0}, "neighbours_ang": "3 Ru at 2.717, 3 Ru at 2.721, 6 Ru at 2.760", "move_off_the_site_ang": 0.03, "bader_charge_e": 0.58, "segregation_on_the_coarser_mesh_eV": 0.085}}, {"height_ang": -9.63, "segregation_energy_eV": {"r2SCAN": -0.052}, "r2SCAN": {"without_the_guest": {"stacking": "hexagonal", "neighbours_ang": "6 Ru at 2.643, 6 Ru at 2.704", "bader_charge_e": 0.0}, "neighbours_ang": "6 Ru at 2.727, 6 Ru at 2.761", "move_off_the_site_ang": 0.01, "bader_charge_e": 0.58, "segregation_on_the_coarser_mesh_eV": -0.053}}, {"height_ang": -11.76, "role": "the reference", "stands_at_eV": 0.0, "r2SCAN": {"without_the_guest": {"stacking": "hexagonal", "neighbours_ang": "6 Ru at 2.641, 6 Ru at 2.704", "bader_charge_e": 0.0}, "neighbours_ang": "4 Ru at 2.723, 2 Ru at 2.727, 6 Ru at 2.760", "move_off_the_site_ang": 0.0, "bader_charge_e": 0.58}}], "change_in_the_fault's_energy_for_each_percent_of_those_sites_mJ_per_m2": {"about": "It's an estimate for dilute guests spread at random, with no segregation. One part sums the energies on the 6 atomic planes of Ru nearest the fault, and is uncertain by about 7.9, from the reference alone. The other is from the fault's own stress, as each per cent changes the lattice by +0.144%, taken as alike along all axes.", "r2SCAN": -42.0, "its_parts": {"from_the_sites": -47.0, "from_the_lattice": 5.0}}, "relaxation_volume_at_the_reference_from_the_cell's_pressure_r2SCAN_ang3": 5.8, "clean_fault_r2SCAN": {"energy_mJ_per_m2": 661, "expansion_along_the_normal_ang": 0.08, "volume_for_each_site_ang3": 13.54}, "perfect_crystal_r2SCAN": {"space_group": "P6_3/mmc (194)", "unstrained_cell_to_which_the_indices_refer": {"a_ang": 2.704, "b_ang": 2.704, "c_ang": 4.263, "alpha": 90.0, "beta": 90.0, "gamma": 120.0}, "bulk_modulus_at_fixed_shape_and_sites_GPa": 338}, "structures_r2SCAN": {"about": "The atoms are those nearest the guest, in Å from it, with z along the fault's normal.", "cell_ang": [[8.113, -4.684, 0.0], [0.0, 9.368, 0.0], [-1.352, -0.781, 25.654]], "at_a_height_of_-1.11_ang": ["In 0.000 0.000 0.000", "Ru 0.011 -1.628 2.228", "Ru -1.404 0.823 2.228", "Ru -1.366 -0.789 -2.269", "Ru 0.006 1.585 -2.267", "Ru 1.375 -0.787 -2.267", "Ru 1.425 0.823 2.225", "Ru 1.389 2.434 -0.066", "Ru 2.802 -0.014 -0.066", "Ru 1.410 -2.425 -0.068", "Ru -1.395 2.434 -0.068", "Ru -1.415 -2.425 -0.068", "Ru -2.807 -0.014 -0.068", "Ru -2.671 -1.542 2.142", "Ru 2.694 -1.544 2.140", "Ru 0.010 3.105 2.140", "Ru 0.006 -3.104 -2.207", "Ru -2.685 1.557 -2.207", "Ru 2.698 1.558 -2.209", "Ru 0.005 0.003 -4.336", "Ru -1.352 -0.781 4.298", "Ru 0.004 1.568 4.297", "Ru 1.360 -0.780 4.297", "Ru -1.318 -3.880 2.162", "Ru -4.020 0.799 2.162", "Ru 1.343 -3.883 2.159", "Ru -2.691 3.105 2.159", "Ru 4.052 2.339 -0.085", "Ru -0.003 4.682 -0.084", "Ru 4.054 -2.344 -0.084"], "at_the_reference": ["In 0.000 0.000 0.000", "Ru 1.382 0.798 2.205", "Ru 0.000 -1.596 2.207", "Ru -1.382 0.798 2.207", "Ru 1.378 0.795 -2.211", "Ru -0.003 -1.595 -2.212", "Ru -1.383 0.795 -2.212", "Ru -1.383 -2.386 -0.004", "Ru -2.758 -0.005 -0.004", "Ru 1.386 -2.387 -0.004", "Ru -1.375 2.394 -0.004", "Ru 1.376 2.394 -0.004", "Ru 2.761 -0.006 -0.004", "Ru -2.703 -1.560 2.128", "Ru 2.701 -1.561 2.129", "Ru -0.001 3.119 2.129", "Ru 2.696 -1.562 -2.137", "Ru -0.005 3.115 -2.137", "Ru -2.705 -1.562 -2.136", "Ru 0.001 0.001 4.261", "Ru -0.003 -0.002 -4.265", "Ru 2.704 3.122 -2.147", "Ru 4.056 0.781 -2.147", "Ru -1.351 -3.907 2.140", "Ru 1.350 -3.907 2.140", "Ru -4.059 0.784 2.140", "Ru -2.709 3.123 2.140", "Ru 1.348 -3.910 -2.147", "Ru -2.712 3.122 -2.147", "Ru 0.001 -4.681 -0.004"]}, "notes_on_the_results": {"doubts": ["The two farthest sites differ by 0.052 eV, or 6% of the largest energy near the fault, so the reference is that uncertain."]}, "run_times": ["r²SCAN relaxation of the perfect crystal, in the DFT code (2 atoms): 19 s on 8 vCPUs (AMD EPYC).", "r²SCAN relaxation of a fault, with single points of it and of the perfect crystal, in the DFT code (12 atoms): 246 s on 16 vCPUs (AMD EPYC).", "a search of a guest's sites and forms on the learned potential PET-MAD (144 atoms): 45 s on 16 vCPUs (Intel Xeon).", "r²SCAN runs of the wide cell without a guest, in the DFT code, 2 runs (144 atoms): 147 to 395 s each on 16 vCPUs (AMD EPYC).", "r²SCAN relaxation and single point of a guest at one site, in the DFT code, 5 runs (144 atoms): 2,108 to 3,215 s each on 16 vCPUs (AMD EPYC).", "PBEsol search for the perfect crystal's volume, in the DFT code (2 atoms): 7 s on 8 vCPUs (AMD EPYC).", "PBEsol single points on r²SCAN's structures, in the DFT code, 3 runs (144 atoms): 667 to 746 s each on 16 vCPUs (AMD EPYC).", "RPBE search for the perfect crystal's volume, in the DFT code (2 atoms): 9 s on 8 vCPUs (AMD EPYC).", "RPBE single points on r²SCAN's structures, in the DFT code, 3 runs (144 atoms): 658 to 966 s each on 16 vCPUs (AMD EPYC)."]}